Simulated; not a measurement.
{"formula": "NaTlBaCl6", "space_group": "P312", "property": "refractive index and optical absorption", "method": {"name": "r²SCAN+rVV10 by independent particles, moved to HSE06's gap, without excitons, local fields, phonons or spin–orbit coupling", "program": "dft", "known_error": "In our tests on 54 crystals with direct gaps over 1.2 eV, it missed the refractive index measured below the gap by 3% on average, while Abbe numbers were about a quarter too high, and absorption near the edge was often only half the measured."}, "notes": ["If p, d or f levels of Tl form a band edge, spin–orbit coupling mixes them, which can brighten a weak or forbidden transition, though not one that parity forbids.", "The onsets share the error of HSE06's gap. In our tests on 150 semiconductors to which it gave 1 to 4 eV, HSE06 missed the measured gap by 0.3 eV on average, and was up to about 1 eV too narrow in ionic ones.", "The remaining notes are on the crystal's structure and ground state.", "The gap of a halide in r²SCAN+rVV10 is typically 25 to 35% too narrow, by our tests."], "structure": {"cell": {"a": 6.91, "c": 6.517}, "sites": [["Na", "1a", 0, 0, 0], ["Tl", "1c", "1/3", "2/3", 0], ["Ba", "1f", "2/3", "1/3", 0.5], ["Cl", "6l", 0.0389, 0.3482, 0.2315]], "relaxed_in": "r²SCAN+rVV10", "starting_structure": "a calculated one from the Alexandria database"}, "values": {"refractive_index_at_long_wavelengths": 1.76, "electronic_permittivity": 3.11, "refractive_index_at_589_nm": 1.81, "birefringence_at_long_wavelengths": 0.005, "birefringence_at_589_nm": 0.006, "abbe_number": 22, "onset_of_direct_absorption_at_1_per_μm_eV": 3.81, "onset_above_band_gap_eV": 0.08, "onset_of_direct_absorption_at_10_per_μm_eV": 4.1, "direct_absorption_at_589_nm_per_μm": 0, "efficiency_of_an_ideal_solar_cell_0.5_μm_thick_by_direct_absorption_percent": 0.2}, "ground_state": {"method": "r²SCAN+rVV10", "program": "dft", "energy_above_hull_meV_per_atom": 43, "magnetic_order": "none"}, "notes_on_the_results": {"notes": ["Every transition is moved up by 0.84 eV, which makes the least direct gap 3.80 eV, as in HSE06. The band gap in HSE06 is 3.73 eV, and without phonons nothing is absorbed between the two.", "The transition across r²SCAN+rVV10's least direct gap, at Γ, is weak: its Kane energy 2|p|²/m is 0.98 eV, as a mean over polarisations (0.86 across c and 1.2 along c). That is summed over the 3 transitions within about 0.03 eV of the lowest. The first transition at that point whose mean Kane energy is 1 eV or more lies 0.30 eV higher.", "The polarisations' onsets lie close together: their spread, from where one reaches 1 per μm to where all do, is 0.03 eV.", "Up to 11 eV, the mean ε₂, smoothed by 0.1 eV, has peaks of 1.7 at 4.7 eV, 6.2 at 6.1 eV, 3.5 at 8.1 eV and 4.4 at 9.2 eV."]}, "run_times": {"this_property": ["HSE06 single point with band energies (9 atoms, 4×4×4 k-mesh, bands at 4 k-points): 21 s on 16 vCPUs (AMD EPYC).", "r²SCAN+rVV10 single point with independent-particle optics (9 atoms, 80 k-points, 90 bands, k·p interpolation between the k-points): 41 s on 4 vCPUs (Intel Xeon).", "r²SCAN+rVV10 single point with independent-particle optics (9 atoms, 80 k-points, 1 k-point for the optics, 26 empty bands): 32 s on 4 vCPUs (Intel Xeon).", "Together these used 10 vCPU-minutes."]}}